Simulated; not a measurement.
{"formula": "C4H14Br4N2Pb", "space_group": "P-1", "property": "surface energy and band edges", "of": {"face": "(0 0 1)", "terminations": ["half a plane of Pb, with 2 Br at 0.54 Å beneath it as cut", "half a plane of Pb, with 2 Br at 0.54 Å, 2 H at 1.71 Å, 2 H at 2.24 Å and 2 N at 2.52 Å beneath it as cut"]}, "method": {"name": "r²SCAN+rVV10 on a slab, with HSE06 for the band edges that are marked so", "program": "dft", "known_error": "In our tests on ten faces, ionisation energies were on average 0.4 eV off in HSE06 and 0.8 in r²SCAN, and up to 1.1 and 1.7 too low (MgO), and seven faces' affinities 0.3 and 0.4 eV off on average, and up to 0.9 and 1.2; the surface energy is untested."}, "notes": ["Layers, chains or molecules can stay where the learned potential left them, with forces under the limit, so the outer atoms' moves are unsure.", "The cut leaves half of one plane on each side, and a face that ends in a whole plane can have very different values.", "The cut breaks 9.0 Pb–Br (2.99 to 3.04 Å) bonds per nm², for the two new faces together.", "The slab's two sides differ, so its energy and stress are their means, and any pair of numbers is in the order of the terminations.", "The slab is bare and stoichiometric. A learned potential (PET-OMat) chose its cut and starting positions, from which r²SCAN+rVV10 relaxed it, with its middle held. A reconstruction may have been missed.", "The remaining notes are on the crystal's structure and ground state.", "Without spin–orbit coupling, the gap in r²SCAN+rVV10 of a halide of Tl or Pb is typically about 10% too narrow.", "With spin–orbit coupling a gap in r²SCAN+rVV10 is usually too narrow, so it needn't be nearer the real one than the gap without."], "values": {"mean_surface_energy_J_per_m2": 0.35, "ionisation_energy_eV": [5.38, 5.21], "electron_affinity_eV": [2.5, 2.33], "ionisation_energy_hse06_eV": [5.6, 5.43], "electron_affinity_hse06_eV": [2.35, 2.18], "mean_tensile_surface_stress_averaged_over_directions_N_per_m": 0.2, "outer_atoms_move_out_from_slab_middle_A": [{"Pb": -0.22}, {"Pb": -0.1}]}, "structure": {"cell": {"a": 7.983, "b": 8.365, "c": 10.508, "alpha": 78.48, "beta": 70.29, "gamma": 89.08}, "sites": [["N", "2i", 0.0865, 0.4929, 0.7442], ["N", "2i", 0.3509, 0.9966, 0.2641], ["H", "2i", 0.0285, 0.4693, 0.2754], ["H", "2i", 0.0743, 0.3673, 0.7712], ["H", "2i", 0.0918, 0.5397, 0.8263], ["H", "2i", 0.1325, 0.734, 0.5108], ["H", "2i", 0.2127, 0.8001, 0.6296], ["H", "2i", 0.2217, 0.947, 0.2948], ["H", "2i", 0.2583, 0.4647, 0.551], ["H", "2i", 0.3443, 0.1209, 0.2342], ["H", "2i", 0.3631, 0.5318, 0.6574], ["H", "2i", 0.3624, 0.034, 0.4509], ["H", "2i", 0.4268, 0.9515, 0.1797], ["H", "2i", 0.4495, 0.7097, 0.3589], ["H", "2i", 0.4291, -0.0092, 0.6744], ["H", "2i", 0.4734, 0.2394, 0.5163], ["Pb", "1a", 0, 0, 0], ["Pb", "1e", 0.5, 0.5, 0], ["C", "2i", 0.2419, 0.7231, 0.5525], ["C", "2i", 0.2495, 0.5471, 0.6211], ["C", "2i", 0.4202, 0.7817, 0.4395], ["C", "2i", 0.4324, 0.9623, 0.3748], ["Br", "2i", 0.0635, 0.1137, 0.6966], ["Br", "2i", 0.2138, 0.7077, 0.9406], ["Br", "2i", 0.2925, 0.3885, 0.3002], ["Br", "2i", 0.3343, 0.206, 0.9478]], "relaxed_in": "r²SCAN+rVV10", "starting_structure": "a measured one from the Crystallography Open Database", "slab": {"atoms": 150, "thickness_A": 29.0, "surface_cell": {"a": 7.98, "b": 8.37, "gamma": 89.1}}}, "ground_state": {"method": "r²SCAN+rVV10", "program": "dft", "energy_above_hull_meV_per_atom": 49, "magnetic_order": "none"}, "notes_on_the_results": {"notes": ["The values leave out spin–orbit coupling, which takes the crystal's gap from 2.88 to 2.08 eV, and can move both band edges.", "Another cut of this face gives 0.26 J/m², as the mean of its two sides."]}, "run_times": {"this_property": ["The learned potential PET-OMat, first guess at the structure, which DFT may not use (50 atoms): 15 s on 4 vCPUs (AMD EPYC).", "The learned potential PET-OMat, screening and relaxations of candidate slabs, 5 runs: from 9 s (at most 128 atoms) to 17 min (at most 128 atoms, 9 faces) on 16 vCPUs, summing to 44 min.", "r²SCAN+rVV10 relaxation in a fixed cell, 11 runs (cell with vacuum): from 52 s (100 atoms, 6 k-points, 7 steps) to 5.4 min (150 atoms, 4 k-points, 16 steps) on 16 vCPUs (Intel Xeon), summing to 35 min.", "r²SCAN+rVV10 single point, 21 runs: from 8 s (50 atoms, 24 k-points) to 2.5 min (250 atoms, 4 k-points, cell with vacuum) on 16 vCPUs, summing to 15 min.", "r²SCAN+rVV10 single point with band energies, 7 runs: from 8 s (50 atoms, 12 k-points, bands at 1 k-point) to 5.1 min (250 atoms, 4 k-points, bands at 14 k-points, cell with vacuum) on 16 vCPUs (Intel Xeon), summing to 19 min.", "HSE06 single point with band energies (50 atoms, 18 k-points, bands at 1 k-point): 34 s on 32 vCPUs (Intel Xeon).", "HSE06 single point, 5 runs (cell with vacuum): from 79 s to 2.6 min (both of those: 150 atoms, 2 k-points) on 16 vCPUs, summing to 9.0 min.", "Together these used 33 vCPU-hours.", "These runs were for 6 cuts of its faces together."]}}